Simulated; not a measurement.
{"formula": "Cr3Rh13", "space_group": "Amm2", "property": "magnetic ground state among collinear orders", "method": {"name": "r²SCAN", "program": "dft", "known_error": "On metals of V to Ni other than oxides and halides in our tests, it told rightly whether a magnet has a net moment or is an antiferromagnet in 82 of 96, made strong magnets' net moments 14% too large on average, and gave moments to 13 of 22 that have no magnetic order. Its competing phases and elements may have used any of our builds. Put on one zero, their energies agreed within 0.13 meV per atom in nine of ten, but about one magnetic run in fifty ended in another state."}, "notes": ["The moments are spins alone, and a site's is that within a sphere whose radius is about 0.4 of its atom's shortest bond.", "A label such as Cr1 counts that element's sites, in the structure's order.", "r²SCAN puts the magnetic metals Cr, Fe and Co too low in energy beside many of their compounds, so one that has been made can seem unstable, most of all where that element is among its competing phases.", "Plain r²SCAN's moments in the antiferromagnetic metals that we tested were about right where the measured ones are large, but 1 to 2 μB too high where those are about 2 μB or less. Plain r²SCAN also gives moments, small or large, to many metals that have no magnetic order."], "caution": "Some of these results are doubtful; see the notes after them.", "values": {"magnetic_order": "antiferromagnetic", "kind_of_order_is_decided_in_this_method": true, "net_moment_μB_per_formula_unit": 0.0, "site_moments_μB": {"Cr1": [2.78, -2.78], "Cr2": [2.74, -2.74], "Rh1": [0.28, -0.28], "Rh4": [0.22, -0.22], "Rh5": [0.12, -0.12]}, "list_of_orders": [{"order": "the ground state's order (spins opposed in all of the Cr1–Cr2 pairs at 2.81 Å, all of the Cr2–Cr2 pairs at 3.70 Å and all of the Cr1–Cr2 pairs at 4.61 Å)", "energy_meV_per_magnetic_atom": -86}, {"order": "spins opposed in all of the Cr1–Cr2 pairs at 2.81 Å, none of the Cr2–Cr2 pairs at 3.70 Å and half of the Cr1–Cr2 pairs at 4.61 Å", "energy_meV_per_magnetic_atom": -14.7}, {"order": "spins opposed in half of the Cr1–Cr2 pairs at 2.81 Å, all of the Cr2–Cr2 pairs at 3.70 Å and half of the Cr1–Cr2 pairs at 4.61 Å", "energy_meV_per_magnetic_atom": -12.2}, {"order": "parallel spins on Cr1 and Cr2 with Rh3 opposed", "energy_meV_per_magnetic_atom": 0}]}, "structure": {"cell": {"a": 7.607, "b": 7.557, "c": 7.586}, "sites": [["Cr", "2a", 0, 0, 0], ["Cr", "4c", 0.2532, 0, 0.2586], ["Rh", "2a", 0, 0, 0.5059], ["Rh", "2b", 0.5, 0, 0.0078], ["Rh", "2b", 0.5, 0, 0.5041], ["Rh", "4c", 0.2482, 0, 0.7569], ["Rh", "4d", 0, 0.2464, 0.2544], ["Rh", "4e", 0.5, 0.2492, 0.2568], ["Rh", "8f", 0.2492, 0.2484, 0.0067]], "relaxed_in": "r²SCAN", "starting_structure": "a calculated one from the Alexandria database"}, "ground_state": {"method": "r²SCAN", "program": "dft", "energy_above_hull_meV_per_atom": 23}, "notes_on_the_results": {"notes": ["By their coarse meshes of k-points, the list's energies can be several meV off.", "Spins are opposed in all of the Cr1–Cr2 pairs at 2.75 Å and in all of the Cr2–Cr2 pairs at 3.76 Å. The spins form alternating (100) layers, 1.9 to 3.8 Å apart.", "This is the lowest state found from 15 collinear starts. The list's distances and energies, per Cr, are from rougher runs with fewer k-points, on the structure relaxed from parallel spins. With the two compared states relaxed and with the full k-points, this state lies 98 meV per Cr below the state whose large Cr spins are parallel. The list leaves out further states, from −6.4 up."]}}